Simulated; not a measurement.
{"molecule": "SnH3Ph", "what": "The cross section and rate for the ionisation of trihydrido(phenyl)tin by electrons, with its polarisability, in the gas", "formula": "C6H8Sn", "ligands": {"Ph": "phenyl"}, "about": "Each species is calculated as one molecule in vacuum, in its lowest form found. Molecules are chosen to fill series, and some have never been made.", "series": ["The ions of MH3Ph, in the gas", "The ions of SnPhX3, in the gas", "The ions of SnH3X, in the gas"], "method": {"structure": "The lowest form found of the neutral, a singlet, from starts that the learned potential OrbMol-v2 proposed. It was relaxed in ωB97X-D3(BJ), in PySCF.", "cross_section": "The binary-encounter-Bethe (BEB) model of Kim and Rudd (Phys. Rev. A 50, 3954), a formula with no fitted constant, on the binding and kinetic energies of Hartree–Fock orbitals from PySCF 2.15.1. Those are in def2-TZVP. The level with the largest share (99%) of the orbital that ωB97X-D3(BJ)'s ion lacks is moved to ωB97M-V's vertical ionisation energy, as is any that lies above that, and the others keep Hartree–Fock's energies, which are often too deep. The rates depend strongly on those levels, so they're rougher than the peak. It's the total over all the ions that a collision gives, but leaves out excitation followed by autoionisation. Orbitals of like energies are listed together. Atoms beyond Ne have that basis uncontracted, and SBKJC core potentials, after Huo and Kim (Chem. Phys. Lett. 319, 576). Ionisation from those cores is left out.", "on_G₀W₀'s_levels": "The same sum, on ωB97X-D3(BJ)'s orbitals in that basis, with their binding energies from PySCF's G₀W₀ (density-fitted, by analytic continuation), and with no level moved. Each estimates a band of the photoelectron spectrum, without spin–orbit coupling, though beyond about 20 eV a real band often breaks up into satellites. Levels that DFT puts deeper than 40 eV only keep DFT's energies, and are marked so. A level's make-up is Löwdin's, in the free atoms' orbitals.", "dipole_and_polarisability": "ωB97M-V without its VV10 term, in PySCF, with all electrons in x2c-TZVPPall and diffuse functions. The polarisability is the electronic part alone, from the dipole in small static fields."}, "checks_against_measurements": ["On 13 measured peak cross sections of main-group molecules (etchants, CO2 and halides of Si, Ga, Ge and Sn), BEB on Hartree–Fock's levels is off by a mean of 1.54 Å² (20.6%), and it misses the limits that were set beforehand (20% in values, 50% in their differences, and 85% of those with the right sign). Its mean signed error is -9.8%, and its largest is 3.71 Å². Its differences between related molecules are 38% off, and 10 of the 11 that are clearly not zero have the right sign. On those 13, BEB on G₀W₀'s levels is off by 22.7%, and misses the limits too. On 7 more (alcohols, oxides of nitrogen and C2H2), which are too few to judge, the two are off by 12.5% and 20.6%, or 16.1% and 19.5% with a rough value for SiMe4.", "The rates, and the cross sections away from the peak, aren't checked.", "On 240 measured photoelectron bands up to 20 eV, of 50 small closed-shell molecules with no metal (matched in order), G₀W₀ is off by a mean of 0.24 eV (1.6%) and at most 1.0 eV, which passes the limit of 3% that was set beforehand. On 58 measured first bands of closed shells, many with heavy atoms, G₀W₀ is off by a mean of 0.15 eV (1.3%) and at most 0.5 eV, which passes the limit of 3% that was set beforehand. Radicals' aren't checked.", "On 16 measured polarisabilities (of hydrides, halides, three metallocenes and OsO4), ωB97M-V is off by a mean of 0.31 Å³ (3.6%), which passes the limit of 6% that was set beforehand, as do its trends. It had no case like this one, so this counts as unchecked."], "vertical_ionisation_energy_eV": {"ωB97M-V": 9.13, "PBE0-D3(BJ)": 9.04, "r²SCAN-D4": 8.95, "B2GP-PLYP-D3(BJ)": 9.18, "CCSD(T)": 9.28}, "Hartree–Fock_orbitals_[binding_eV,kinetic_eV,electrons]": [[9.2, 27.6, 4, "moved to the ionisation energy"], [11.3, 30.6, 2], [12.1, 13.0, 4], [13.5, 37.3, 2], [13.8, 22.9, 2], [14.8, 32.5, 2], [16.0, 32.2, 2], [16.9, 38.8, 2], [17.0, 31.8, 2], [18.0, 19.6, 2], [19.3, 21.4, 2], [22.3, 38.4, 4], [27.6, 42.1, 4], [31.3, 39.1, 2], [305.8, 435.9, 12]], "BEB_cross_section_Å²": {"10 eV": 0.311, "12 eV": 1.11, "15 eV": 3.24, "20 eV": 7.1, "30 eV": 12.6, "50 eV": 16.8, "70 eV": 17.4, "100 eV": 16.6, "200 eV": 12.9, "500 eV": 7.39, "1000 eV": 4.44}, "its_peak": {"eV": 68, "Å²": 17.4}, "BEB_rate_coefficient_for_Maxwellian_electrons_m³_per_s": {"kT = 2 eV": {"value": 6.1e-16, "with_the_methods'_highest_and_lowest_ionisation_energies": [5.7e-16, 6.7e-16]}, "kT = 3 eV": {"value": 4.5e-15, "with_the_methods'_highest_and_lowest_ionisation_energies": [4.3e-15, 4.7e-15]}, "kT = 5 eV": {"value": 2.7e-14, "with_the_methods'_highest_and_lowest_ionisation_energies": [2.6e-14, 2.7e-14]}, "kT = 10 eV": {"value": 1.3e-13, "with_the_methods'_highest_and_lowest_ionisation_energies": [1.3e-13, 1.3e-13]}}, "on_G₀W₀'s_levels": {"G₀W₀_levels_[binding_eV,kinetic_eV,electrons,make-up]": [[9.3, 29.5, 4, "95% C 2p"], [10.5, 31.8, 2, "60% C 2p"], [11.7, 13.4, 4, "59% H 1s, 34% Sn 5p"], [12.3, 37.9, 2, "69% C 2p, 30% H 1s"], [12.7, 24.4, 2, "92% C 2p"], [13.5, 33.2, 2, "64% C 2p, 26% H 1s"], [14.5, 33.0, 2, "72% C 2p, 25% H 1s"], [15.0, 39.2, 2, "93% C 2p"], [15.4, 34.1, 2, "47% C 2p, 35% H 1s"], [16.6, 21.3, 2, "36% H 1s, 31% C 2p"], [17.5, 19.2, 2, "46% C 2p, 28% H 1s"], [19.6, 38.5, 4, "51% C 2p, 30% C 2s"], [23.5, 42.8, 4, "60% C 2s, 28% C 2p"], [26.4, 39.6, 2, "72% C 2s"], [279.8, 435.4, 12, "99% C 1s", "DFT's"]], "BEB_cross_section_Å²": {"10 eV": 0.237, "12 eV": 1.18, "15 eV": 3.75, "20 eV": 8.25, "30 eV": 14.4, "50 eV": 18.8, "70 eV": 19.3, "100 eV": 18.4, "200 eV": 14.1, "500 eV": 8.07, "1000 eV": 4.84}, "its_peak": {"eV": 66, "Å²": 19.4}, "BEB_rate_coefficient_for_Maxwellian_electrons_m³_per_s": {"kT = 2 eV": 6.6e-16, "kT = 3 eV": 5e-15, "kT = 5 eV": 3e-14, "kT = 10 eV": 1.5e-13}, "agreement": "Its first level, at 9.25 eV, is 1% above ωB97M-V's vertical ionisation energy. Its peak is 11% above that on Hartree–Fock's levels, and its rate at kT = 3 eV is 12% above theirs."}, "in_ωB97M-V": {"dipole_moment_D": 0.77, "mean_polarisability_Å³": 16.6}, "atoms_in_ωB97X-D3(BJ)_Å": "Sn 0.000 0.000 0.000; H -0.447 0.431 -1.589; H -0.477 1.231 1.080; H 1.693 -0.197 0.051; C -0.631 -3.021 -0.028; C -1.267 -4.203 0.354; C -2.244 -4.180 1.352; C -2.580 -2.973 1.966; C -1.941 -1.791 1.581; C -0.959 -1.799 0.580; H 0.134 -3.059 -0.812; H -1.000 -5.148 -0.129; H -2.743 -5.106 1.652; H -3.343 -2.950 2.749; H -2.215 -0.852 2.074", "run_times": ["ωB97X-D3(BJ) relaxations of a neutral species, with its vibrations, and its single points in four functionals and with spin–orbit coupling, and its ions at that structure, its Hartree–Fock orbitals and its dipole in small fields, in PySCF (15 atoms): 460 s on 8 vCPUs (AMD EPYC).", "ωB97X-D3(BJ) single points of a neutral and its cation, with the neutral's Hartree–Fock orbitals and G0W0 levels, in PySCF (15 atoms): 70 s on 8 vCPUs (Intel Xeon)."]}